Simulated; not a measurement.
{"formula": "InOF", "space_group": "Fddd", "property": "orbital make-up of the electronic states", "method": {"name": "r²SCAN, with Löwdin's projections of the states", "program": "our DFT code", "known_error": "In our tests on 61 crystals, our DFT code and VASP agreed within 0.05 eV on a centre and 1 point on a share nine times in ten, but another choice of orbitals often changes a share by 10 to 60% of itself, and typically moves a centre by 0.1 eV, or by 0.3 for an early metal's d and 0.7 for a metal's p."}, "notes": ["Our DFT code projects the states on free atoms' orbitals, made orthogonal by Löwdin's method, and our own script averages over energy, so counts and shares are approximate.", "A shell's centre is the mean energy of the middle 80% of its filled states, over all its element's atoms, and its marks are the means around their 10% and 90% points. Its count includes its share of the bonds, so a formally empty shell has one too.", "What a shell has below the lowest energy that is counted, as in the 2s bands of N, O and F, is left out, so its count can be short.", "Energies are from the valence-band top, and states are counted down to −12 eV, or −17 for In 5s. A shell may have gaps between its marks, so its centre is a mean and needn't be a level. Weight in a distant band can pull a mark far out, and the centre too.", "The shares of the highest filled and the lowest empty state are means over any states that are degenerate with them. Those within 0.3 eV can differ, since a flatter band nearby can outweigh that state.", "The rest of the states lies in shells that aren't named, such as most elements' outer s, or in no orbital, as between the atoms.", "These states are calculated without spin–orbit coupling, which would split In 5p.", "The remaining notes are on the crystal's structure and ground state.", "The gap of an oxide of Zn, Cd, In or tetravalent Sn in r²SCAN is often half the real one."], "structure": {"origin_choice": 2, "cell": {"a": 7.06, "b": 8.392, "c": 10.225}, "sites": [["In", "16f", 0.125, 0.4246, 0.125], ["O", "16g", 0.125, 0.125, 0.4884], ["F", "16c", 0, 0, 0]], "relaxed_in": "r²SCAN", "starting_structure": "a measured one from the Crystallography Open Database"}, "values": {"filled_shells": {"In 5s": {"electrons_per_atom": 0.5, "centre_eV": -4.79, "lower_mark_eV": -6.0, "upper_mark_eV": -2.4}, "In 5p": {"electrons_per_atom": 0.6, "centre_eV": -3.25, "lower_mark_eV": -4.9, "upper_mark_eV": -1.2}, "O 2p": {"electrons_per_atom": 4.9, "centre_eV": -1.94, "lower_mark_eV": -4.4, "upper_mark_eV": -0.5}, "F 2p": {"electrons_per_atom": 5.6, "centre_eV": -3.09, "lower_mark_eV": -5.1, "upper_mark_eV": -1.7}}, "shares_within_0.3_eV_of_the_valence_band_top_percent": {"O 2p": 91, "F 2p": 3, "In 5p": 1, "the rest": 4}, "shares_within_0.3_eV_of_the_conduction_band_bottom_percent": {"In 5s": 68, "O 2p": 4, "In 5p": 3, "F 2p": 1, "the rest": 25}, "shares_of_the_highest_filled_state_percent": {"O 2p": 91, "F 2p": 4, "the rest": 4}, "shares_of_the_lowest_empty_state_percent": {"In 5s": 74, "the rest": 26}}, "ground_state": {"method": "r²SCAN", "program": "our DFT code", "energy_above_hull_meV_per_atom": 0, "magnetic_order": "none"}, "run_times": {"this_property": ["Our DFT code, r²SCAN single point with density of states (12 atoms, 6×6×6 k-mesh, 12×12×12 k-mesh for the density of states): 11 s on 16 vCPUs (AMD EPYC)."]}}